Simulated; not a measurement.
{"material": "amorphous SiO₂/largely crystalline HfO₂ with an oxide layer of 50% Ce and 50% Sc", "family": "dipole layers between amorphous silica and largely crystalline hafnia", "design": {"dopant": "Sc", "codopant": "Ce", "share": 50}, "added_cations_1e14_per_cm2": {"Ce": 3.63, "Sc": 3.63}, "method": "Learned potentials made this structure. NEP89 quenched the two films, and PET-MAD relaxed them, and then, with every mass set to 25 u, melted the middle of the stack at 5000 K, held it at 3200 K for 4.5 ps, cooled it to 1400 K in 9 ps and then to 100 K, and relaxed it. r²SCAN at 500 eV (PAW, Γ point, dipole correction) then relaxed it for up to 12 steps, towards 0.12 eV/Å. Atoms tagged 0 stayed where the potentials put them, and those tagged 2 moved as one body. The undoped stacks' and crystalline oxides' values were calculated beforehand in the DFT code, with the same PAW files. A threshold shift is the vacuum step of a blank, which is the same stack with a layer of HfO₂, less this stack's.", "check_against_measurements": "This method missed its check: for six elements, differences between mean shifts were 0.32 V off, where 0.25 was allowed and predicting no change gives 0.44. That supports a large change's direction, and not its size. The other quantities are unchecked. No measured shift was compared for Ce. Measured with Sc alone, in other stacks: −0.05 V for a whole film of its oxide, with fixed charge taken out (Adachi et al., ECS Transactions 11(4), 157, 2007).", "limits": "There is no silicon channel, gate metal or fixed charge, and the layer was put at the interface by hand. The potentials have no explicit long-range electrostatics. PET-MAD's energies favour large dipoles more than r²SCAN's do, so it probably exaggerates differences between layers. The slab's free faces can set its gap. The melt's height is fixed by an assumed volume for each oxide, which the added thickness mostly repeats.", "note": "This is one small glass. Its step scatters from glass to glass by 0.6 to 1.2 V, depending on the layer, so only the mean of many is a prediction. A state's shares are as the DFT code divides it among the atoms, and another division would give other shares.", "zero_of_the_shifts": "The blank only adds HfO₂ to HfO₂, which should shift nothing, yet its vacuum step lies 0.26 ± 0.05 V from that of the stack with no layer, for an unknown cause. So the zero of these shifts is unsure by about that much, and those from the blank were mostly more negative than the measured ones.", "threshold_shift_of_all_cells_V": {"mean": -0.417, "standard_error": 0.062, "cells": 126, "mean_from_the_stack_with_no_layer": -0.152}, "r2SCAN": {"vacuum_step_hafnia_less_silica_eV": -1.039, "slab_gap_eV": 1.417, "highest_filled_state_shares": {"O": 0.95, "Si": 0.0, "Hf": 0.04, "Ce": 0.0, "Sc": 0.0}, "lowest_empty_state_shares": {"O": 0.03, "Si": 0.0, "Hf": 0.0, "Ce": 0.97, "Sc": 0.0}, "threshold_shift_V": -0.454, "largest_force_left_eV_per_angstrom": 0.117, "dopants": {"Ce": {"effective_coordination_number": 4.35, "oxygen_bond_angstrom": 2.195, "share_of_its_oxygens_on_Si": 0.18, "share_of_its_oxygens_on_Hf": 0.76}, "Sc": {"effective_coordination_number": 4.66, "oxygen_bond_angstrom": 2.043, "share_of_its_oxygens_on_Si": 0.38, "share_of_its_oxygens_on_Hf": 0.69}}, "Si_O_Si_bridges": 41, "oxygens_on_one_Si": 14, "O_O_bonds": 0}, "HSE06_on_that_structure": {"vacuum_step_hafnia_less_silica_eV": -1.087, "slab_gap_eV": 2.938}, "structure_from_the_learned_potentials": {"cell_angstrom": [10.5, 10.5, 29.0], "elements": "O Si Si O O Si Si O O Si O O Si O O O O O Si O O O O O O O O O Si O O Si O O O Si Si O O O Si O O O Si O O Si O O Si Si Si O Si O O O O Si O O Si Si Si O Si Si O O O O Hf Hf O Hf Hf O O O Hf Hf O O O O O O O O O O Hf O O O Hf Hf Hf O O O O O O Hf O Hf O O O O O O O O O Hf Hf Hf O O O Hf O O O Hf O O Hf Hf Hf O O Hf O O Hf O O Hf O Hf Ce Ce O Ce O O O O O O O O Ce O Sc O O Sc O Sc Sc O", "tags": "1000101111101001001100001010101011101111000010000101110001101010001001101211121122121222121222211212211122211212112222212111111212112122221111221111111111111111111111", "positions_angstrom": [[0.083, 0.15, 9.85], [2.773, 7.508, 6.025], [5.548, 6.995, 6.829], [3.584, 1.217, 7.77], [2.061, 1.93, 9.721], [3.217, 6.475, 8.536], [10.404, 5.122, 10.544], [3.384, 5.258, 12.471], [3.288, 10.184, 10.136], [2.578, 9.749, 11.62], [8.113, 2.523, 9.274], [2.497, 7.604, 7.625], [4.534, 1.364, 15.617], [8.548, 8.969, 5.867], [0.393, 4.509, 6.604], [6.49, 8.382, 14.742], [6.854, 7.806, 7.341], [10.115, 5.268, 8.967], [3.45, 1.145, 9.374], [3.743, 9.244, 12.578], [9.142, 8.653, 8.438], [6.147, 5.694, 6.068], [2.276, 0.732, 5.638], [8.913, 0.657, 7.405], [1.387, 4.51, 10.792], [10.33, 0.14, 5.26], [10.384, 2.32, 11.318], [8.212, 4.478, 7.311], [0.915, 1.298, 10.695], [4.796, 1.503, 5.488], [9.008, 4.451, 11.013], [2.027, 4.667, 6.558], [2.958, 6.58, 10.13], [7.7, 2.659, 12.158], [4.83, 1.959, 9.783], [0.05, 9.358, 8.858], [5.204, 3.531, 9.475], [1.758, 0.628, 11.938], [6.768, 9.599, 11.954], [1.399, 8.638, 11.919], [6.69, 4.342, 6.768], [7.545, 0.778, 5.144], [4.416, 7.71, 5.873], [2.776, 3.269, 6.148], [8.171, 9.923, 11.239], [5.593, 3.934, 7.911], [2.401, 5.958, 5.59], [9.656, 5.201, 7.42], [9.346, 6.672, 6.809], [6.411, 3.998, 10.491], [8.824, 0.057, 5.872], [2.882, 5.147, 10.951], [6.906, 6.757, 14.905], [0.751, 8.132, 9.602], [1.202, 10.078, 5.965], [2.55, 5.073, 8.046], [4.798, 6.534, 8.19], [0.434, 2.729, 14.238], [3.934, 4.266, 10.092], [6.364, 1.635, 5.901], [7.057, 9.26, 17.763], [6.475, 1.238, 7.483], [7.907, 3.332, 10.675], [3.366, 1.736, 6.255], [7.773, 1.135, 8.467], [0.888, 9.844, 7.556], [0.154, 7.99, 11.112], [8.456, 7.984, 7.133], [6.737, 3.186, 5.656], [10.463, 6.448, 11.455], [7.749, 0.1, 9.762], [1.851, 8.677, 5.372], [6.158, 0.72, 18.46], [4.549, 2.231, 23.43], [1.163, 6.867, 17.364], [8.119, 3.777, 19.757], [10.213, 0.819, 18.526], [2.798, 1.082, 23.854], [1.09, 9.885, 18.07], [4.465, 9.75, 18.023], [2.796, 10.148, 22.327], [6.301, 10.147, 22.325], [2.728, 7.222, 19.69], [4.548, 3.484, 21.848], [6.33, 7.383, 19.743], [6.301, 8.774, 23.795], [9.799, 8.773, 23.806], [8.06, 8.736, 21.844], [6.673, 2.343, 19.547], [2.796, 6.335, 23.855], [4.322, 1.666, 19.029], [4.549, 0.759, 22.039], [9.796, 4.893, 22.331], [8.048, 6.012, 22.035], [6.3, 1.082, 23.853], [2.903, 9.851, 20.166], [7.89, 8.683, 19.65], [4.548, 7.481, 23.427], [2.922, 5.908, 17.295], [1.04, 8.735, 21.844], [8.051, 3.486, 21.846], [4.601, 4.647, 18.092], [6.237, 10.006, 20.185], [10.197, 4.554, 16.121], [1.048, 0.763, 22.038], [2.795, 4.895, 22.334], [4.547, 6.009, 22.04], [4.654, 3.447, 19.738], [6.256, 4.781, 20.197], [6.3, 3.523, 23.801], [7.727, 4.61, 17.961], [8.051, 0.762, 22.035], [3.575, 7.272, 15.691], [5.94, 5.94, 13.891], [1.047, 3.484, 21.851], [2.794, 8.775, 23.795], [6.298, 6.334, 23.854], [8.051, 2.229, 23.429], [6.298, 4.896, 22.33], [6.159, 5.915, 18.326], [4.55, 8.734, 21.844], [1.753, 4.177, 17.84], [2.857, 4.332, 20.252], [9.444, 1.984, 13.092], [8.558, 1.26, 14.853], [9.578, 10.02, 20.043], [9.881, 4.823, 20.252], [8.05, 7.481, 23.426], [1.427, 1.72, 19.324], [9.794, 3.521, 23.805], [10.255, 6.632, 15.788], [1.45, 3.153, 15.906], [1.045, 7.482, 23.428], [7.357, 3.725, 14.768], [9.795, 6.33, 23.856], [9.799, 10.143, 22.329], [9.798, 1.078, 23.856], [1.046, 6.01, 22.04], [4.372, 8.464, 19.708], [9.609, 2.652, 19.136], [5.791, 1.567, 16.65], [1.015, 3.653, 19.631], [2.798, 3.524, 23.806], [1.048, 2.228, 23.433], [8.184, 9.9, 15.869], [8.654, 3.046, 16.368], [2.709, 4.808, 15.537], [5.906, 3.842, 13.374], [9.051, 0.238, 12.335], [4.759, 2.307, 14.292], [9.327, 7.475, 19.122], [8.472, 6.531, 14.81], [0.138, 1.901, 16.806], [9.15, 8.606, 11.109], [0.938, 6.742, 14.322], [4.496, 7.186, 18.026], [0.862, 8.128, 19.404], [4.75, 10.28, 15.167], [5.459, 9.538, 13.345], [3.052, 1.679, 16.291], [8.287, 0.935, 17.644], [4.994, 8.434, 16.445], [9.653, 8.635, 16.13], [2.788, 6.274, 14.134], [2.8, 0.497, 18.424], [6.395, 6.628, 16.453]]}, "structure_after_r2SCAN": {"cell_angstrom": [10.5, 10.5, 29.0], "elements": "O Si Si O O Si Si O O Si O O Si O O O O O Si O O O O O O O O O Si O O Si O O O Si Si O O O Si O O O Si O O Si O O Si Si Si O Si O O O O Si O O Si Si Si O Si Si O O O O Hf Hf O Hf Hf O O O Hf Hf O O O O O O O O O O Hf O O O Hf Hf Hf O O O O O O Hf O Hf O O O O O O O O O Hf Hf Hf O O O Hf O O O Hf O O Hf Hf Hf O O Hf O O Hf O O Hf O Hf Ce Ce O Ce O O O O O O O O Ce O Sc O O Sc O Sc Sc O", "tags": "1000101111101001001100001010101011101111000010000101110001101010001001101211121122121222121222211212211122211212112222212111111212112122221111221111111111111111111111", "positions_angstrom": [[0.094, 0.148, 9.844], [2.773, 7.508, 6.025], [5.548, 6.995, 6.829], [3.584, 1.217, 7.77], [2.061, 1.955, 9.714], [3.217, 6.475, 8.536], [10.381, 5.13, 10.548], [3.371, 5.394, 12.461], [3.283, 10.204, 10.13], [2.535, 9.751, 11.589], [8.089, 2.557, 9.218], [2.497, 7.604, 7.625], [4.388, 1.736, 15.377], [8.548, 8.969, 5.867], [0.393, 4.509, 6.604], [6.297, 8.769, 14.61], [6.854, 7.806, 7.341], [10.115, 5.268, 8.967], [3.444, 1.168, 9.371], [3.689, 9.205, 12.546], [9.142, 8.653, 8.438], [6.147, 5.694, 6.068], [2.276, 0.732, 5.638], [8.913, 0.657, 7.405], [1.374, 4.551, 10.818], [10.33, 0.14, 5.26], [10.354, 2.348, 11.23], [8.212, 4.478, 7.311], [0.905, 1.313, 10.671], [4.796, 1.503, 5.488], [8.975, 4.458, 11.017], [2.027, 4.667, 6.558], [2.942, 6.609, 10.119], [7.574, 2.659, 12.031], [4.819, 1.995, 9.794], [0.05, 9.358, 8.858], [5.175, 3.568, 9.46], [1.737, 0.637, 11.923], [6.729, 9.754, 11.924], [1.37, 8.632, 11.917], [6.69, 4.342, 6.768], [7.545, 0.778, 5.144], [4.416, 7.71, 5.873], [2.776, 3.269, 6.148], [8.169, 10.0, 11.262], [5.593, 3.934, 7.911], [2.401, 5.958, 5.59], [9.656, 5.201, 7.42], [9.346, 6.672, 6.809], [6.404, 4.113, 10.407], [8.824, 0.057, 5.872], [2.861, 5.195, 10.954], [6.736, 7.156, 14.76], [0.72, 8.124, 9.618], [1.202, 10.078, 5.965], [2.55, 5.073, 8.046], [4.798, 6.534, 8.19], [0.249, 3.072, 14.062], [3.929, 4.292, 10.139], [6.364, 1.635, 5.901], [6.848, 9.621, 17.535], [6.475, 1.238, 7.483], [7.86, 3.372, 10.598], [3.366, 1.736, 6.255], [7.773, 1.135, 8.467], [0.888, 9.844, 7.556], [0.1, 8.006, 11.121], [8.456, 7.984, 7.133], [6.737, 3.186, 5.656], [10.394, 6.463, 11.454], [7.78, 0.134, 9.763], [1.851, 8.677, 5.372], [5.969, 1.129, 18.231], [4.347, 2.67, 23.229], [1.041, 7.162, 17.277], [7.932, 4.208, 19.541], [10.039, 1.221, 18.366], [2.596, 1.522, 23.653], [0.914, 10.3, 17.915], [4.271, 10.164, 17.835], [2.594, 10.588, 22.125], [6.099, 10.586, 22.124], [2.546, 7.706, 19.676], [4.347, 3.923, 21.647], [6.138, 7.82, 19.561], [6.099, 9.214, 23.594], [9.597, 9.213, 23.605], [7.858, 9.175, 21.642], [6.506, 2.771, 19.279], [2.595, 6.775, 23.654], [4.14, 2.106, 18.794], [4.347, 1.199, 21.838], [9.594, 5.333, 22.13], [7.846, 6.451, 21.834], [6.098, 1.522, 23.652], [2.74, 10.317, 19.978], [7.701, 9.109, 19.473], [4.346, 7.921, 23.226], [2.793, 6.206, 17.048], [0.839, 9.175, 21.642], [7.849, 3.925, 21.645], [4.438, 5.029, 17.873], [6.047, 10.446, 19.971], [10.014, 4.888, 15.972], [0.846, 1.202, 21.836], [2.593, 5.334, 22.132], [4.345, 6.448, 21.839], [4.462, 3.866, 19.54], [6.059, 5.204, 19.99], [6.098, 3.963, 23.6], [7.531, 5.044, 17.753], [7.849, 1.202, 21.834], [3.419, 7.602, 15.502], [5.874, 6.287, 13.704], [0.846, 3.924, 21.65], [2.592, 9.214, 23.594], [6.096, 6.773, 23.652], [7.849, 2.669, 23.227], [6.096, 5.335, 22.129], [5.963, 6.336, 18.154], [4.348, 9.174, 21.642], [1.614, 4.485, 17.609], [2.66, 4.778, 20.021], [9.332, 2.148, 12.985], [8.412, 1.535, 14.741], [9.369, 10.452, 19.863], [9.696, 5.223, 20.048], [7.848, 7.921, 23.225], [1.2, 2.135, 19.188], [9.592, 3.961, 23.603], [10.119, 6.963, 15.725], [1.312, 3.49, 15.7], [0.843, 7.922, 23.226], [7.295, 4.04, 14.472], [9.593, 6.769, 23.654], [9.597, 10.583, 22.127], [9.596, 1.518, 23.655], [0.844, 6.45, 21.838], [4.196, 8.894, 19.542], [9.396, 3.137, 18.749], [5.628, 1.967, 16.413], [0.828, 4.073, 19.422], [2.596, 3.964, 23.605], [0.846, 2.668, 23.232], [8.12, 10.144, 15.722], [8.508, 3.369, 16.227], [2.546, 5.159, 15.294], [5.809, 4.203, 13.15], [9.056, 0.309, 12.362], [4.685, 2.587, 13.999], [9.122, 7.873, 18.988], [8.319, 7.037, 14.752], [-0.014, 2.22, 16.591], [9.112, 8.655, 11.147], [0.769, 7.078, 14.243], [4.259, 7.578, 17.875], [0.688, 8.508, 19.25], [4.532, 10.64, 14.992], [5.336, 9.908, 13.22], [2.912, 2.109, 16.001], [8.114, 1.257, 17.459], [4.788, 8.833, 16.287], [9.626, 8.969, 16.156], [2.631, 6.692, 13.927], [2.614, 0.904, 18.283], [6.158, 7.003, 16.273]]}, "run_times": ["melt and quench of 2 cells with the learned potential PET-MAD, 64 runs (166 atoms): 2,159 to 4,455 s each on 4 vCPUs (AMD EPYC, Intel Xeon).", "r²SCAN relaxation, 127 runs (166 atoms): 387 to 5,953 s each on 16 vCPUs (AMD EPYC, Intel Xeon).", "HSE06 single point, 4 runs (166 atoms): 468 to 1,099 s each on 16 vCPUs (AMD EPYC, Intel Xeon)."]}